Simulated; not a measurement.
{"material": "amorphous Ti₈₉Ta₁₁ oxide", "nominal_atomic_percent": {"O": 67.27, "Ta": 3.6, "Ti": 29.13}, "how_its_cells_were_made": "The learned potential PET-MAD-S 1.6 cooled 6 melts of about 100 atoms (starting temperature 2800 to 3400 K) at 62 to 74 K/ps, with its pressure corrected to DFT's, to 45% of their starting temperature, and then to 300 K in a few ps. VASP, in r²SCAN+rVV10 without spin, then relaxed each glass's atoms and volume at 0 K. Springs kept the hot anions from pairing. So fast a quench leaves more disorder than a real glass has, and the composition may really crystallise or unmix.", "cell": "Number 3 of 6. One cell's values scatter about the glass's.", "atoms_in_the_cell": {"O": 68, "Ta": 4, "Ti": 29}, "structure": {"method": "A learned potential's quench, last relaxed in r²SCAN+rVV10 by our DFT code.", "cubic_cell_side_angstrom": 10.519, "positions_angstrom": {"O": [[5.4, 1.07, 1.11], [6.51, 8.28, 4.85], [0.36, 2.71, 9.44], [1.96, 7.8, 6.61], [6.83, 8.81, 8.12], [6.02, 3.37, 10.05], [8.17, 2.11, 5.91], [5.49, 5.68, 4.32], [10.22, 4.41, 2.59], [3.48, 7.29, 3.31], [4.2, 7.68, 7.71], [3.63, 2.67, 5.73], [8.97, 3.33, 0.43], [7.7, 3.35, 2.59], [10.25, 9.81, 2.12], [2.98, 0.7, 7.03], [2.34, 9.54, 1.3], [7.63, 4.43, 5.31], [8.21, 2.17, 8.48], [0.41, 0.45, 10.28], [3.83, 5.53, 9.0], [7.76, 9.24, 1.72], [0.16, 1.53, 6.79], [8.03, 5.67, 0.89], [6.88, 0.58, 3.91], [1.18, 3.55, 4.69], [0.82, 1.92, 1.9], [3.34, 4.56, 3.29], [0.98, 0.89, 4.62], [7.1, 5.05, 8.36], [5.54, 4.58, 1.73], [6.04, 3.06, 7.14], [9.19, 1.68, 3.73], [8.64, 10.27, 6.79], [5.11, 8.86, 0.45], [3.12, 0.8, 2.87], [3.88, 6.51, 0.81], [0.3, 5.49, 10.06], [9.21, 9.63, 4.31], [1.41, 5.89, 7.9], [8.23, 7.98, 10.18], [1.24, 9.43, 8.1], [1.33, 8.97, 3.88], [8.75, 1.08, 1.25], [9.55, 4.37, 7.41], [9.47, 7.21, 8.08], [0.78, 6.65, 4.18], [3.09, 1.13, 10.48], [8.71, 6.93, 4.09], [7.36, 6.76, 6.6], [2.43, 3.81, 0.19], [5.73, 0.35, 6.36], [5.67, 0.84, 8.76], [1.51, 5.77, 1.79], [6.21, 7.07, 2.34], [3.77, 9.12, 5.42], [9.92, 7.34, 1.79], [3.51, 9.49, 9.18], [4.94, 9.55, 2.97], [0.16, 8.49, 10.09], [4.05, 2.83, 8.57], [2.25, 7.46, 9.72], [2.8, 5.77, 5.35], [5.56, 3.03, 4.28], [1.76, 3.5, 7.34], [8.45, 10.45, 9.55], [4.62, 5.02, 6.74], [6.03, 6.89, 9.77]], "Ta": [[3.02, 9.35, 7.31], [5.57, 9.77, 4.72], [1.38, 0.18, 2.94], [7.57, 7.06, 8.44]], "Ti": [[7.28, 2.78, 4.33], [7.33, 0.01, 7.98], [9.57, 0.81, 5.63], [9.91, 5.65, 1.17], [7.92, 3.62, 7.09], [1.7, 9.63, 10.09], [9.25, 1.73, 9.87], [6.68, 7.92, 0.85], [7.06, 4.13, 0.98], [9.51, 2.7, 2.18], [7.2, 6.41, 4.88], [5.25, 4.35, 8.44], [3.17, 6.14, 7.21], [2.29, 5.69, 0.21], [4.31, 4.31, 4.89], [1.51, 4.99, 3.66], [1.71, 2.31, 5.97], [0.67, 7.58, 8.4], [4.71, 6.04, 2.52], [8.37, 0.04, 2.92], [9.29, 9.43, 0.38], [10.07, 8.03, 3.49], [4.66, 1.78, 7.08], [4.93, 1.83, 10.04], [2.45, 7.66, 4.64], [1.65, 2.21, 0.21], [4.24, 7.65, 9.72], [0.5, 4.28, 8.37], [4.16, 10.35, 1.59]]}}, "density": {"method": "The volume that VASP's r²SCAN+rVV10 gave after the learned potential's quench.", "known_error": "It was 4% from the measured density (root mean square) in 45 oxide glasses and dense films.", "g_per_cm3": 4.57}, "thermal_conductivity": {"method": "Calculated by the harmonic theory of Allen and Feldman, in r²SCAN+rVV10 without spin, by our plane-wave PAW DFT code. That relaxed the cell's atoms again at its volume, to 0.003 eV/Å, and found its force constants by perturbation theory, at 500 eV and Γ. They were interpolated to 4×4×4 wavevectors, with the long-ranged forces of the Born charges. A mode's diffusivity sums its couplings to the others by the heat flux, and we gave that sum's delta function a Gaussian's standard deviation of 1.2 meV, which is four spacings of the lower half of the modes. The modes have Bose–Einstein statistics, and the structure is frozen at every temperature. Anharmonicity, the long free paths of sound waves, any electrons' heat and a film's interfaces are left out.", "known_error": "It usually reads low, and it failed its check on films. For about 55 bulk oxide glasses at room temperature, it gave a median 0.8 of the measured value, and 0.65 to 1.1 for eight in ten. About a quarter of those were measured as diffusivities, which we multiplied by our own heat capacities. For 19 oxide and nitride films the median was 0.8 too, but that range was 0.5 to 1.6, and it predicted the changes between one laboratory's films no better than assuming none. In–Zn and In–Ga–Zn oxides read 0.45 to 0.75, and no oxide of Hf or Zr could be checked. Other temperatures are nearly unchecked, and the cold values can be much lower still, as Si₃N₄'s was at 100 K.", "at_300_k_w_per_m_k": 1.12, "along_x_y_and_z_at_300_k_w_per_m_k": [1.11, 1.16, 1.07], "by_temperature_w_per_m_k": {"100 K": 0.487, "150 K": 0.722, "200 K": 0.898, "250 K": 1.02, "300 K": 1.12, "400 K": 1.23, "500 K": 1.3, "600 K": 1.34}}, "dielectric_response": {"method": "Perturbation theory in r²SCAN+rVV10 by our DFT code, on a shifted 2×2×2 mesh, with the ions' part from the harmonic modes at Γ. One soft mode can dominate that part in a cell.", "known_error": "These weren't themselves checked against measurements. In 356 oxide cells both constants were a median 2% above those of a method in VASP, whose static constant erred by about 25% against measured oxides. That one was 1.6 to 1.8 times too high for five of nine films with much La or Zr, and only 0.4 to 0.6 of the four highest measured constants, those of Nb₂O₅, SrTa₂O₆, LaLuO₃ and a bismuth borate.", "electronic_dielectric_constant": 5.55, "static_dielectric_constant": 32.2, "mean_born_charges_e": {"O": -2.67, "Ta": 6.58, "Ti": 5.36}}, "run_times": ["r²SCAN+rVV10 relaxation, perturbation theory with a field and Allen–Feldman sums in our DFT code (101 atoms): 620 s on 16 vCPUs (AMD EPYC)."]}